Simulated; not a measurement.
{"formula": "C18H14Cl4CuN4O10", "space_group": "P-1", "property": "Bader charges", "method": {"name": "r²SCAN+rVV10, with Bader's analysis of the density", "program": "our DFT code", "known_error": "In our tests on over 100 crystals, our DFT code's and VASP's mean charges of an element differed by 0.01 e in the median, and by about 0.3 e at most, in perchlorates, where our DFT code's match a calculation with all the electrons."}, "notes": ["Sites are numbered by element in the order of the structure's list, and are given only where an element's atoms differ by 0.05 e or more.", "A Bader charge is not an oxidation state: in a salt it's usually smaller, and in an alloy it also counts how the atoms share the space.", "Our own script averages the atoms' charges, and gives any maximum of the density on a bond between two like atoms of a non-metal or metalloid to those atoms.", "The remaining notes are on the crystal's structure and ground state.", "r²SCAN binds monovalent Cu in oxides too weakly against divalent Cu and the metal, by about 0.1 eV for each Cu atom in our test against measurement. So it makes Cu₂O unstable against CuO and Cu, though the real one is stable. r²SCAN binds monovalent Cu in halides too weakly against divalent Cu and the metal, by 0.3 to 0.5 eV for each Cu atom in our tests against measurement. So it makes the real CuCl, CuBr and CuI unstable, and halides with less Cu too stable.", "Without a U, the gap in r²SCAN+rVV10 of a compound with moments on an open d shell can be several times too narrow.", "r²SCAN+rVV10 can choose the wrong magnetic order, or give one to a crystal that really has none."], "caution": "The crystal's structure or ground state is in some doubt; see the notes after the results.", "values": {"mean_charges_e": {"Cu": 1.3, "C": 0.63, "O": -1.2, "N": -1.36, "H": 0.42, "Cl": -0.25}, "charges_of_unlike_sites_e": {"C1": 1.11, "C2": 0.83, "C3": 0.84, "C4": 0.07, "C5": 0.42, "C6": 0.05, "C7": 0.97, "C8": 0.41, "C9": 0.96, "O1": -1.19, "O2": -1.17, "O3": -1.27, "O4": -1.19, "O5": -1.2, "H1": 0.18, "H2": 0.54, "H3": 0.56, "H4": 0.64, "H5": 0.18, "H6": 0.64, "H7": 0.17}, "mean_basin_volumes_Å3": {"Cu": 9.3, "C": 8.2, "O": 15.6, "N": 13.2, "H": 3.4, "Cl": 27.9}}, "structure": {"cell": {"a": 8.08, "b": 8.521, "c": 9.115, "alpha": 68.8, "beta": 69.87, "gamma": 69.06}, "sites": [["Cu", "1a", 0, 0, 0], ["C", "2i", 0.1046, 0.1683, 0.4707], ["C", "2i", 0.154, 0.6654, 0.9683], ["C", "2i", 0.1914, 0.6694, 0.1178], ["C", "2i", 0.2241, 0.5129, 0.9206], ["C", "2i", 0.2726, 0.9609, 0.3485], ["C", "2i", 0.2986, 0.5218, 0.2034], ["C", "2i", 0.3383, 0.3609, 0.0026], ["C", "2i", 0.3325, 0.9286, 0.4818], ["C", "2i", 0.3835, 0.3688, 0.1506], ["O", "2i", 0.0532, 0.8078, 0.8982], ["O", "2i", 0.1193, 0.8127, 0.1568], ["O", "2i", 0.2803, 0.056, 0.8374], ["O", "2i", 0.4039, 0.2204, 0.9669], ["O", "2i", 0.4915, 0.2399, 0.2168], ["N", "2i", 0.1305, 0.1098, 0.345], ["N", "2i", 0.2261, 0.0599, 0.5549], ["H", "2i", -0.0002, 0.28, 0.5022], ["H", "2i", 0.0533, 0.1635, 0.2607], ["H", "2i", 0.24, 0.0731, 0.659], ["H", "2i", 0.3167, 0.1342, 0.8703], ["H", "2i", 0.3176, 0.8926, 0.257], ["H", "2i", 0.3803, 0.9475, 0.8439], ["H", "2i", 0.4383, 0.8252, 0.5325], ["Cl", "2i", 0.177, 0.5057, 0.7524], ["Cl", "2i", 0.3355, 0.524, 0.3783]], "relaxed_in": "r²SCAN+rVV10", "starting_structure": "a measured one from the Crystallography Open Database"}, "ground_state": {"method": "r²SCAN+rVV10", "program": "our DFT code", "energy_above_hull_meV_per_atom": 272, "magnetic_order": "ferromagnetic", "kind_of_order_is_decided_in_this_method": false}, "notes_on_the_results": {"notes": ["The remaining notes are on the crystal's structure and ground state.", "Its volume ends 6% smaller than in the measured structure from which it began. The calculation leaves out thermal and zero-point expansion.", "The magnetic order is undecided, since the lowest states are too close to rank with confidence. The spins lie 8.1 Å or more apart and hardly couple, so they would be paramagnetic at all but the lowest temperatures."]}, "run_times": {"this_property": ["Our DFT code, r²SCAN+rVV10 single point with Bader charges (51 atoms, 80 k-points, spin-polarised): 4.0 min on 16 vCPUs (Intel Xeon)."]}}